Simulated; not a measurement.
{"formula": "AgPdIrO4", "space_group": "Imma", "property": "electric field gradients and quadrupole couplings", "method": {"name": "r²SCAN", "program": "dft", "known_error": "These runs use the DFT code's usual PAW data, as the ground state did."}, "notes": ["The gradients are for atoms at rest. Vzz is the tensor's principal value of largest size. A coupling is the size of eQVzz/h, for the isotope's tabulated quadrupole moment Q (Stone, IAEA, INDC(NDS)-0833, 2021). A site's number counts its element's sites in the structure's order.", "Spin–orbit coupling is left out, which can move the gradients at and beside Ir. In our tests it moved some heavy elements' by next to nothing, and Bi's in Bi₂Se₃ by over half.", "The gradients are those of the magnetic state, whose order, uneven filling of the orbitals or slight distortion can give a site a gradient or an asymmetry that the structure's symmetry forbids. Where it makes a site's atoms differ, the largest is given. An NQR line leaves out the hyperfine field of that order, which would split it.", "The gradient at Ir depends on how its open d shell is filled, which spin–orbit coupling, left out here, can change. In our tests on four salts of Fe with nearly degenerate d orbitals, the splittings were mostly 1.6 to 3 times too large.", "The remaining notes are on the crystal's structure and ground state.", "Without a U, r²SCAN can turn an insulating oxide or halide with moments into a metal.", "r²SCAN can give a metal moments that are too large, or that the real one lacks, and can choose the wrong order."], "caution": "Some of these results are doubtful; see the notes after them.", "structure": {"cell": {"a": 5.517, "b": 6.111, "c": 10.813}, "sites": [["Ag", "4e", 0, 0.25, 0.6735], ["Pd", "4c", 0.25, 0.25, 0.25], ["Ir", "4a", 0, 0, 0], ["O", "8h", 0, 0.0354, 0.182], ["O", "8i", 0.2192, 0.25, 0.9789]], "relaxed_in": "r²SCAN", "starting_structure": "a calculated one from the Alexandria database"}, "values": {"sites": {"Ag": {"Vzz_1e21_V_per_m2": -7.01, "asymmetry": 0.29}, "Pd": {"Vzz_1e21_V_per_m2": null}, "Ir": {"Vzz_1e21_V_per_m2": 26.7, "asymmetry": 0.8, "Vzz_axis": "at 72° to its shortest bond (to O)", "isotope": "191Ir", "quadrupole_coupling_size_MHz": 527, "highest_NQR_line_MHz": 291}, "O1": {"Vzz_1e21_V_per_m2": -5.73, "asymmetry": 0.84, "isotope": "17O", "quadrupole_coupling_size_MHz": 3.54, "highest_NQR_line_MHz": 0.962}, "O2": {"Vzz_1e21_V_per_m2": 4.29, "asymmetry": 0.86, "isotope": "17O", "quadrupole_coupling_size_MHz": 2.65, "highest_NQR_line_MHz": 0.718}}}, "ground_state": {"method": "r²SCAN", "program": "dft", "energy_above_hull_meV_per_atom": 121, "magnetic_order": "antiferromagnetic"}, "notes_on_the_results": {"notes": ["In 10²¹ V/m², Vzz comes out as −13.7 (asymmetry 0.51) at Pd. That isn't given as a value, since it's what is left of large parts that cancel, on which our codes have disagreed.", "By Löwdin's projections in the DFT code, Ir's d orbitals hold 6.87 electrons, and dxy + dx²−y² − (dxz + dyz)/2 − dz² is +0.32, with z along the axis of Vzz. These counts move charge from anions to cations, so they compare only between sites with like neighbours, and to about 0.03 electron. A positive imbalance makes Vzz more positive, but uneven p orbitals, which aren't counted, often outweigh it.", "The gradient at Ir is less sure than the known error says.", "At Ag, O1 and O2, a coarser mesh of k-points may change the gradient by up to a quarter, or by 0.04 × 10²¹ V/m² where it is small.", "Where the asymmetry is near 1, Vzz's sign and axis say little."]}, "run_times": {"this_property": ["r²SCAN single point with electric field gradients (28 atoms, 280 k-points, spin-polarised): 2.0 min on 16 vCPUs (Intel Xeon).", "r²SCAN single point with electric field gradients on a coarser k-mesh as a check (28 atoms, 144 k-points, spin-polarised): 1.7 min on 16 vCPUs (Intel Xeon).", "r²SCAN single point (28 atoms, 288 k-points, spin-polarised): 3.3 min on 16 vCPUs (Intel Xeon).", "Together these used 1.9 vCPU-hours."]}}